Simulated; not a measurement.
{"formula": "Mn2FeAl", "space_group": "P4mm", "property": "optical response and colour of a metal", "method": {"name": "r²SCAN", "program": "dft", "known_error": "In our tests on 21 metals, its reflectance near 633 nm missed the measured one by 4 percentage points in the median, but by 19 to 28 in copper, TiN and AuAl₂, and in an earlier test by 38 in VN."}, "notes": ["The spectrum is that of independent particles, without local fields or spin–orbit coupling. The free electrons' damping isn't calculated, but taken as 0.1 eV. The transitions between bands are smeared by 0.1 eV, and their lifetimes, which would smooth peaks and dips, are left out.", "A reflectance is a flat surface's at normal incidence, and the colour is that of its mirror reflection in daylight. They and ε are means over polarisations. The film is free-standing and has that mean ε, and the sunlight is AM1.5G. The sphere is far smaller than the wavelength, and a value for a range is a mean over photon energy. The dip is the lowest clear local minimum from 390 to 750 nm, and its place is only rough.", "These are the figures of the magnetic order that is given, and can change much with that order. The plasma energy and colour can be far off if the moments are false.", "The lowest plasmon is taken as the first energy at which ε₁ rises through zero with an ε₂ under 2, or under 5 if that zero is sharp. The strongest peak of energy loss can lie far higher. Over 8 eV ε₁ often grazes zero, so the plasmon can be many eV wide, and another zero could have counted. Its energy hasn't been tested against measurement.", "The remaining notes are on the crystal's structure and ground state.", "r²SCAN puts the magnetic metals Cr, Fe and Co too low in energy beside many of their compounds, so one that has been made can seem unstable, most of all where that element is among its competing phases.", "r²SCAN can give a metal moments that are too large, or that the real one lacks, and can choose the wrong order.", "r²SCAN's large moments on Mn made several metals' volumes over 5% too large in our tests."], "structure": {"cell": {"a": 2.711, "c": 7.301}, "sites": [["Mn", "1a", 0, 0, 0], ["Mn", "1b", 0.5, 0.5, 0.2546], ["Fe", "1a", 0, 0, 0.5091], ["Al", "1b", 0.5, 0.5, 0.7524]], "relaxed_in": "r²SCAN", "starting_structure": "a calculated one from the Alexandria database"}, "values": {"unscreened_plasma_energy_of_free_electrons_eV": 3.55, "least_unscreened_plasma_energy_over_polarisations_eV": 3.13, "polarisation_of_plasmon_and_onset": "along c", "lowest_plasmon_eV": 16.85, "interband_onset_eV": null, "reflectance_percent": {"450 nm": 55, "550 nm": 51, "633 nm": 57, "650 nm": 57}, "permittivity_at_633_nm": {"ε1": -1.4, "ε2": 23}, "dip_in_reflectance": {"wavelength_nm": 510, "reflectance_percent": 50}, "interband_ε2": {"0.5 eV": 64, "0.75 eV": 43, "1 eV": 37, "1.25 eV": 30, "1.5 eV": 24, "2 eV": 21, "3 eV": 15, "5 eV": 10}, "plasmonic_quality_−ε1/ε2_at_633_nm": 0.06, "colour_CIELAB": {"L*": 77, "a*": 4, "b*": -1, "C*": 5}, "sunlight_absorbed_by_an_opaque_piece_percent": 43, "daylight_through_a_10_nm_film_percent": 24, "width_of_hyperbolic_range_eV": 0.0, "absorption_of_a_small_sphere_in_water_um2_per_um3": {"400 to 700 nm": 14, "700 to 1350 nm": 5.0}, "mean_interband_ε2_from_800_to_2500_nm": 38}, "ground_state": {"method": "r²SCAN", "program": "dft", "energy_above_hull_meV_per_atom": 76, "magnetic_order": "ferrimagnetic"}, "notes_on_the_results": {"notes": ["The free electrons' plasma energy is 3.55 eV (3.1 across c and 4.3 along c). The plasmon is given for light polarised along c, where the crystal conducts best. That polarisation's ε₁ first rises through zero at 1.57 eV, but with an ε₂ of 23 that is too damped to count as a plasmon. The lowest zero that is sharp, or has little loss, is the plasmon at 16.85 eV.", "For light polarised along c, the ε₂ of the transitions between bands is already over 1 at 0.3 eV, the lowest energy that is looked at, so no onset is given. A clear window, in which it stays under 1 just above the plasmon, is looked for only where the plasmon lies under 5 eV.", "At 633 nm, depending on the polarisation, it reflects 55% across c and 59% along c, a contrast of 4 points.", "The absorption of a small sphere of it in water has no strong, clear peak between 0.5 and 5 eV, but rises to 51 μm² per μm³ by 5 eV. The sphere's plasmon needs ε₁ near −3.5 and a small ε₂.", "From 0.65 eV to 1.23 eV, ε₁ is negative for one polarisation and positive for another, and that is the widest of several such stretches. But to count as hyperbolic it has to be larger in size than ε₂ in both, and no such range is 0.05 eV wide. Within that stretch it comes nearest at 0.92 eV, where ε is 6.8 + 39i across c and −15 + 42i along c.", "The remaining notes are on the crystal's structure and ground state.", "Another structure of this formula, one built by analogy with a form of Co₂FeAl, in space group Fm-3m, lies 18 meV per atom below the crystal."]}, "run_times": {"this_property": ["r²SCAN single point with independent-particle optics (4 atoms, 3,888 k-points, 60 bands, k·p interpolation between the k-points, spin-polarised): 3.9 min on 4 vCPUs (AMD EPYC)."]}}